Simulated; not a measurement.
{"formula": "Sr11In3Ga4", "space_group": "Fm-3m", "property": "relaxed structure and formation energy", "method": {"name": "r²SCAN", "program": "dft", "known_error": "On alloys and other crystals with few anions or none in our tests, it missed measured formation enthalpies by 0.05 eV per atom and volumes by 1.5% on average. Its competing phases and elements may have used one too. Put on one zero, their energies agreed within 0.13 meV per atom in nine of ten, but about one magnetic run in fifty ended in another state."}, "notes": ["A learned potential took the relaxation's first steps, and DFT finished it. No distortion of lower symmetry was looked for, except any that an order of spins or orbitals brings, so the crystal may be unstable against one.", "The hull is built from a list of measured and predicted phases of these elements, in the same method. Most of those were relaxed by a learned potential and then loosely by DFT, which in a few left the potential's cell as it was.", "The states at the Fermi level are averaged over about 0.1 eV.", "A label such as Sr1 counts that element's sites, in the structure's order.", "Our list of phases has no other structure of this formula, so none was compared."], "caution": "Some of these results are doubtful; see the notes after them.", "structure": {"cell": {"a": 17.367}, "sites": [["Sr", "4a", 0, 0, 0], ["Sr", "4b", 0.5, 0.5, 0.5], ["Sr", "32f", 0.3667, 0.3667, 0.3667], ["Sr", "48h", 0, 0.1693, 0.1693], ["In", "24e", 0.2809, 0, 0], ["Ga", "32f", 0.1947, 0.1947, 0.1947]], "relaxed_in": "r²SCAN", "before_relaxation": {"source": "a calculated one from the Materials Project", "space_group": "Fm-3m", "cell": {"a": 17.374}, "sites": [["Sr", "4a", 0, 0, 0], ["Sr", "4b", 0.5, 0.5, 0.5], ["Sr", "32f", 0.3668, 0.3668, 0.3668], ["Sr", "48h", 0, 0.1692, 0.1692], ["In", "24e", 0.2809, 0, 0], ["Ga", "32f", 0.1946, 0.1946, 0.1946]]}}, "values": {"formation_energy_eV_per_atom": -0.443, "energy_above_hull_meV_per_atom": 5, "cohesive_energy_eV_per_atom": 2.57, "band_gap_eV": 0.0, "states_at_fermi_level_per_eV_per_atom": 0.33, "unenhanced_sommerfeld_coefficient_mJ_per_K2_per_mol_of_atoms": 0.77, "density_g_per_cm3": 4.03, "volume_Å3_per_atom": 36.38, "magnetic_order": "antiferromagnetic", "kind_of_order_is_decided_in_this_method": true, "net_moment_μB_per_formula_unit": 0.0, "dimensions_of_bonding": 3, "is_polar": false, "nearest_neighbours_Å": {"Ga–Ga": 2.72, "Sr–Ga": 3.35, "Sr–In": 3.52, "Sr–Sr": 3.97}, "neighbours": {"Sr1": "12 Sr at 4.16 Å [cuboctahedron]", "Sr2": "6 In at 3.80 Å and 8 Sr at 4.01 Å", "Sr3": "3 Ga at 3.35 Å, 3 In at 3.60 Å and 7 Sr (1 at 4.01 and 6 at 4.18 Å)", "Sr4": "2 Ga at 3.44 Å, 2 In at 3.52 Å and 10 Sr (1 at 3.97, 5 at 4.16 and 4 at 4.18 Å)", "In": "9 Sr (4 at 3.52, 4 at 3.60 and 1 at 3.80 Å)", "Ga": "3 Ga at 2.72 Å and 6 Sr (3 at 3.35 and 3 at 3.44 Å)"}, "lowest_mixture_of_other_formulas": [{"formula": "Sr8Ga7", "space_group": "P2_13", "share_of_atoms": 0.476, "formation_energy_eV_per_atom": -0.481, "structure_is_from": "the Materials Project"}, {"formula": "Sr28In11", "space_group": "Imm2", "share_of_atoms": 0.363, "formation_energy_eV_per_atom": -0.388, "structure_is_from": "the Materials Project"}, {"formula": "Sr3In2", "space_group": "C2/c", "share_of_atoms": 0.161, "formation_energy_eV_per_atom": -0.484, "structure_is_by_analogy": true}], "energy_above_that_mixture_meV_per_atom": 5}, "notes_on_the_results": {"notes": ["The formation energy is relative to fcc Sr (ferromagnetic in r²SCAN, unlike the real metal; the moments lower it by about 8 meV per atom), tetragonal In and α-Ga.", "The relaxed crystal is itself among the listed phases, one from the Materials Project, and the Materials Project or the COD lists a sample in its space group.", "DFT often gives a metal weak moments that the real one lacks, so this one's may not be real."]}, "run_times": {"relaxation_and_ground_state": ["The learned potential PET-MAD, first guess at the structure, which DFT may not use (36 atoms): 9 s on 4 vCPUs (Intel Xeon).", "r²SCAN single point, 2 runs (36 atoms): 21 s (3×3×3 k-mesh, light settings) and 86 s (2×2×2 k-mesh, spin-polarised) on 4 vCPUs (AMD EPYC).", "r²SCAN single point, 11 runs (spin-polarised, light settings): from 21 s (36 atoms, 3×3×3 k-mesh) to 2.6 min (72 atoms, 16 k-points) on 16 vCPUs (AMD EPYC), summing to 13 min.", "r²SCAN relaxation, 3 runs (spin-polarised): from 53 s (36 atoms, 3×3×3 k-mesh, 5 steps) to 5.9 min (72 atoms, 32 k-points, 3 steps) on 16 vCPUs (AMD EPYC), summing to 8.0 min.", "r²SCAN single point with band energies (72 atoms, 32 k-points, bands at 29 k-points, spin-polarised): 12 min on 16 vCPUs (AMD EPYC).", "Together these used 8.9 vCPU-hours."]}}